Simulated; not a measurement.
{"formula": "Ca2Pd2Sb", "space_group": "C2/c", "property": "plasma frequency and Fermi velocity", "method": {"name": "r²SCAN", "program": "The DFT code and BoltzTraP2 26.3.1", "known_error": "In our tests on 28 metals, its plasma frequencies missed the measured ones by 13% in the median and were mostly too high, most of all in the magnets Fe and FeSn, at 1.7 and 2.6 times the measured."}, "notes": ["BoltzTraP2 interpolated the bands from 1944 irreducible k-points. The sums over the Fermi surface are at 300 K, without spin–orbit coupling. The plasma frequency is Drude's, unscreened. All electrons are taken to have one mean free path λ, which isn't calculated. Correlations that make electrons heavier are left out."], "structure": {"cell": {"a": 9.951, "b": 5.66, "c": 8.228, "beta": 103.85}, "sites": [["Ca", "8f", 0.1506, 0.1478, 0.1516], ["Pd", "8f", 0.1309, 0.3744, 0.4918], ["Sb", "4e", 0, 0.6754, 0.25]], "relaxed_in": "r²SCAN", "starting_structure": "a calculated one, made by putting other elements into a structure from the Materials Project or the Crystallography Open Database and relaxing it with the learned potential PET-OMat"}, "values": {"plasma_frequency_eV": 2.24, "rms_fermi_velocity_1e5_m_per_s": 3.44, "resistivity_times_mean_free_path_1e-16_ohm_m2": 36.1, "lowest_plasma_frequency_eV": 2.02, "highest_plasma_frequency_eV": 2.62, "resistivity_times_mean_free_path_along_best_axis_1e-16_ohm_m2": 29.0, "resistivity_times_mean_free_path_along_worst_axis_1e-16_ohm_m2": 41.2}, "ground_state": {"method": "r²SCAN", "program": "dft", "energy_above_hull_meV_per_atom": 34, "magnetic_order": "none"}, "notes_on_the_results": {"notes": ["The plasma frequency is 2.62 eV at 4° from c, 2.04 at 4° from the normal to the bc plane and 2.02 along b, with a root mean square of 2.24. On their own k-mesh, these sums have 0.37 states per eV and atom at the Fermi level.", "The resistivity times λ is 29.0 × 10⁻¹⁶ Ω m² at 7° from c, 41.0 at 7° from the normal to the bc plane and 41.2 along b, with a harmonic mean of 36.1."]}, "run_times": {"this_property": ["r²SCAN single point with band energies, 8 runs (10 atoms, 200 k-points): from 12 s (bands at 93 k-points) to 37 s (bands at 972 k-points) on 16 vCPUs (AMD EPYC), summing to 3.7 min.", "BoltzTraP2, band interpolation and Boltzmann transport, 4 runs (10 atoms, 4 bands): from 3 s (93 irreducible k-points) to 17 s (1,944 irreducible k-points) on 4 vCPUs (AMD EPYC), summing to 27 s.", "Together these used 62 vCPU-minutes."]}}